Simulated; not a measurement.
{"formula": "EuNi2Si2", "space_group": "I4/mmm", "property": "electric field gradients and quadrupole couplings", "method": {"name": "r²SCAN", "program": "our DFT code", "known_error": "In our tests on 74 crystals, none a known magnet or with a U, 83 quadrupole couplings lay typically 10% from the measured ones, but small ones can be far off, and in four salts with nearly degenerate d orbitals Fe's Mössbauer splittings were mostly 1.6 to 3 times too large."}, "notes": ["The gradients are for atoms at rest. Vzz is the tensor's principal value of largest size. A coupling is the size of eQVzz/h, for the isotope's tabulated quadrupole moment Q (Stone, IAEA, INDC(NDS)-0833, 2021).", "Spin–orbit coupling is left out, which can move the gradients at and beside Eu. In our tests it moved some heavy elements' by next to nothing, and Bi's in Bi₂Se₃ by over half.", "The gradient at Ni is less sure than the known error says. In our repeats of gradients over 0.3 × 10²¹ V/m² that passed our other checks, our DFT code's and VASP's sizes differed by over a quarter at 17 of 48 sites of Ni and 12 of 44 of Ir, against 4% of all others.", "We haven't compared a gradient at Eu with measurement, so the known error doesn't cover it.", "The gradients are those of the magnetic state, whose order, uneven filling of the orbitals or slight distortion can give a site a gradient or an asymmetry that the structure's symmetry forbids. Where it makes a site's atoms differ, the largest is given. An NQR line leaves out the hyperfine field of that order, which would split it.", "The remaining notes are on the crystal's structure and ground state.", "r²SCAN puts Eu's filled 4f levels too high, which narrows the gap of a compound of divalent Eu or closes it, and its volume can be 5% too small. It also binds trivalent Eu too weakly, by about 0.6 eV for each Eu atom beyond its usual error, in our test against measurement.", "r²SCAN can choose the wrong magnetic order in a metal."], "caution": "Some of these results are doubtful; see the notes after them.", "structure": {"cell": {"a": 4.004, "c": 9.702}, "sites": [["Eu", "2a", 0, 0, 0], ["Ni", "4d", 0, 0.5, 0.25], ["Si", "4e", 0, 0, 0.3677]], "relaxed_in": "r²SCAN", "starting_structure": "a calculated one from the Materials Project"}, "values": {"sites": {"Eu": {"Vzz_1e21_V_per_m2": -2.61, "asymmetry": 0.06, "Vzz_axis": "along c", "isotope": "151Eu", "quadrupole_coupling_size_MHz": 57.0, "highest_NQR_line_MHz": 17.1}, "Ni": {"Vzz_1e21_V_per_m2": -0.56, "asymmetry": 0.09, "isotope": "61Ni", "quadrupole_coupling_size_MHz": 2.19, "highest_NQR_line_MHz": 1.1}, "Si": {"Vzz_1e21_V_per_m2": 2.93, "asymmetry": 0.0}}}, "ground_state": {"method": "r²SCAN", "program": "our DFT code", "energy_above_hull_meV_per_atom": 0, "magnetic_order": "antiferromagnetic"}, "notes_on_the_results": {"notes": ["At Ni and Si, a coarser mesh of k-points may change the gradient by up to a quarter, or by 0.04 × 10²¹ V/m² where it is small."]}, "run_times": {"this_property": ["Our DFT code, r²SCAN single point with electric field gradients, 2 runs (10 atoms, spin-polarised): 83 s (1,400 k-points) and 2.2 min (2,400 k-points) on 16 vCPUs (AMD EPYC)."]}}